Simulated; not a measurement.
{"formula": "LaZn3", "space_group": "Pmmn", "property": "plasma frequency and Fermi velocity", "method": {"name": "r²SCAN", "program": "The DFT code and BoltzTraP2 26.3.1", "known_error": "In our tests on 28 metals, its plasma frequencies missed the measured ones by 13% in the median and were mostly too high, most of all in the magnets Fe and FeSn, at 1.7 and 2.6 times the measured."}, "notes": ["BoltzTraP2 interpolated the bands from 528 irreducible k-points. The sums over the Fermi surface are at 300 K, without spin–orbit coupling. The plasma frequency is Drude's, unscreened. All electrons are taken to have one mean free path λ, which isn't calculated. Correlations that make electrons heavier are left out."], "caution": "The crystal's structure or ground state is in some doubt; see the notes after the results.", "structure": {"origin_choice": 2, "cell": {"a": 4.285, "b": 6.479, "c": 5.98}, "sites": [["La", "2a", 0.25, 0.25, 0.1138], ["Zn", "2b", 0.25, 0.75, 0.3153], ["Zn", "4e", 0.25, 0.0334, 0.6269]], "relaxed_in": "r²SCAN", "starting_structure": "a calculated one from the Alexandria database"}, "values": {"plasma_frequency_eV": 3.77, "rms_fermi_velocity_1e5_m_per_s": 4.24, "resistivity_times_mean_free_path_1e-16_ohm_m2": 16.5, "lowest_plasma_frequency_eV": 2.06, "highest_plasma_frequency_eV": 4.48, "resistivity_times_mean_free_path_along_best_axis_1e-16_ohm_m2": 11.6, "resistivity_times_mean_free_path_along_worst_axis_1e-16_ohm_m2": 43.3}, "ground_state": {"method": "r²SCAN", "program": "dft", "energy_above_hull_meV_per_atom": 41, "magnetic_order": "none"}, "notes_on_the_results": {"notes": ["The plasma frequency is 4.48 eV along b, 4.26 along a and 2.06 along c, with a root mean square of 3.77. On their own k-mesh, these sums have 0.63 states per eV and atom at the Fermi level.", "The resistivity times λ is 11.6 × 10⁻¹⁶ Ω m² along b, 13.7 along a and 43.3 along c, with a harmonic mean of 16.5.", "The remaining notes are on the crystal's structure and ground state.", "Another structure of this formula, one built by analogy with a form of PrZn₃, in space group Cmcm, lies 20 meV per atom below the crystal."]}, "run_times": {"this_property": ["r²SCAN single point with band energies (8 atoms, 280 k-points, bands at 90 k-points): 24 s on 4 vCPUs (Intel Xeon).", "r²SCAN single point with band energies, 4 runs (8 atoms, 280 k-points): from 7 s (bands at 216 k-points) to 18 s (bands at 528 k-points) on 16 vCPUs (Intel Xeon), summing to 48 s.", "BoltzTraP2, band interpolation and Boltzmann transport, 3 runs (8 atoms): from 4 s (8 bands, 90 irreducible k-points) to 8 s (8 bands, 528 irreducible k-points) on 4 vCPUs (AMD EPYC), summing to 17 s.", "Together these used 16 vCPU-minutes."]}}